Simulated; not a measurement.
{"formula": "In4(P2S6)3", "space_group": "P2_1/c", "property": "the band gap in the modified Becke–Johnson potential, a semilocal stand-in for a hybrid", "method": {"name": "the mBJ potential, starting from the crystal as relaxed in r²SCAN+rVV10", "program": "VASP 6.6.1", "run_in": "mBJ", "in_general": "Tran and Blaha's potential (2009) is made for gaps. It is self-consistent on the ground state's structure and magnetic order, without spin–orbit coupling. In our tests against measured gaps, it erred by 0.2 eV without bias for 29 common s–p semiconductors, where r²SCAN was 0.55 too low. mBJ averaged 0.7 too low for wide-gap insulators, 0.4 for empty d shells and 1.3 for copper(I). Open d shells can be far off. VASP gives the potential and its levels, and our own scripts find the band edges.", "caveats": ["The authors of mBJ fitted its two parameters to the measured band gaps of 23 solids, and this crystal may have been among them."]}, "values": {"band_gap_in_mBJ_in_eV": 2.4, "excess_of_the_least_direct_gap_over_the_band_gap_in_mBJ_in_eV": 0.06}, "structure": {"cell": {"a": 6.854, "b": 10.537, "c": 18.248, "beta": 107.34}, "sites": [["In", "4e", 0.0004, 0.1497, 0.3242], ["In", "4e", 0.002, 0.179, 0.0107], ["P", "4e", 0.1691, 0.0085, 0.8533], ["P", "4e", 0.1711, 0.5129, 0.6861], ["P", "4e", 0.1704, 0.0035, 0.516], ["S", "4e", 0.2463, 0.5057, 0.584], ["S", "4e", 0.2469, 0.5107, 0.9184], ["S", "4e", 0.2465, 0.1739, 0.9158], ["S", "4e", 0.2538, 0.0183, 0.7571], ["S", "4e", 0.2517, 0.6579, 0.0818], ["S", "4e", 0.2587, 0.6523, 0.4136], ["S", "4e", 0.2581, 0.6734, 0.7459], ["S", "4e", 0.2601, 0.1487, 0.2448], ["S", "4e", 0.2606, 0.1554, 0.5851]], "relaxed_in": "r²SCAN+rVV10", "starting_structure": "a measured one from the Crystallography Open Database"}, "notes_on_the_results": {"notes": ["Band gap in mBJ, by VASP, on the structure that r²SCAN+rVV10 gave: 2.40 eV, indirect, from the zone-boundary point k = (0.5, 0, 0) to Γ. The least direct gap is 2.46 eV, at Γ. Here k is in the reciprocal axes of the conventional cell.", "The potential's strength c, which follows from the cell's mean of |∇ρ|/ρ, is 1.26. Becke and Johnson's own potential has c = 1.", "Band gap in r²SCAN+rVV10 itself, by our DFT code in the ground state: 1.93 eV, indirect, from the zone-boundary point k = (0.5, 0, 0) to Γ."]}, "run_times": {"this_calculation": ["VASP, mBJ ground state and band-edge search (56 atoms, 12 k-points): 3.0 h on 16 vCPUs (AMD EPYC)."]}}